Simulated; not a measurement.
{"formula": "Tl2UCl6", "space_group": "P2_1/c", "property": "electric field gradients and quadrupole couplings", "method": {"name": "r²SCAN+U (U = 1 eV on uranium)", "program": "dft", "known_error": "In our tests on 74 crystals, none a known magnet or with a U, 83 quadrupole couplings lay typically 10% from the measured ones, but small ones can be far off, and in four salts with nearly degenerate d orbitals Fe's Mössbauer splittings were mostly 1.6 to 3 times too large."}, "notes": ["The gradients are for atoms at rest. Vzz is the tensor's principal value of largest size. A coupling is the size of eQVzz/h, for the isotope's tabulated quadrupole moment Q (Stone, IAEA, INDC(NDS)-0833, 2021). A site's number counts its element's sites in the structure's order.", "Spin–orbit coupling is left out, which can move the gradients at and beside Tl and U. In our tests it moved some heavy elements' by next to nothing, and Bi's in Bi₂Se₃ by over half.", "We haven't compared a gradient at Tl with measurement, so the known error doesn't cover it.", "The gradients are those of the magnetic state, whose order, uneven filling of the orbitals or slight distortion can give a site a gradient or an asymmetry that the structure's symmetry forbids. Where it makes a site's atoms differ, the largest is given. An NQR line leaves out the hyperfine field of that order, which would split it.", "The remaining notes are on the crystal's structure and ground state.", "The ground state's moments on uranium are the spins alone, without the orbital moments that spin–orbit coupling brings. The real moments on uranium, and their order, may be quite different, or they may vanish.", "In our tests on UO₂, CeO₂ and CeF₃, the gap in r²SCAN+U was about 1 to 3 eV too narrow (against the measured gaps in Chen and Kaltsoyannis, J. Phys. Chem. C 126, 11426, 2022; Lukens et al., Chemical Science, 2023; and Itoh et al., Journal of Luminescence, 2009).", "With spin–orbit coupling a gap in r²SCAN+U is usually too narrow, so it needn't be nearer the real one than the gap without.", "r²SCAN+U can choose the wrong magnetic order, or give one to a crystal that really has none."], "caution": "Some of these results are doubtful; see the notes after them.", "structure": {"cell": {"a": 7.23, "b": 8.298, "c": 11.957, "beta": 123.55}, "sites": [["Tl", "4e", 0.2782, 0.0889, 0.7463], ["U", "2a", 0, 0, 0], ["Cl", "4e", 0.143, 0.0364, 0.2538], ["Cl", "4e", 0.2225, 0.7282, 0.0547], ["Cl", "4e", 0.3494, 0.16, 0.0407]], "relaxed_in": "r²SCAN+U (U = 1 eV on uranium)", "starting_structure": "a calculated one from the Alexandria database"}, "values": {"sites": {"Tl": {"Vzz_1e21_V_per_m2": -2.08, "asymmetry": 0.65}, "U": {"Vzz_1e21_V_per_m2": null}, "Cl1": {"Vzz_1e21_V_per_m2": -2.66, "asymmetry": 0.55, "Vzz_axis": "at 89° to its shortest bond (to U)", "isotope": "35Cl", "quadrupole_coupling_size_MHz": 5.26, "highest_NQR_line_MHz": 2.76}, "Cl2": {"Vzz_1e21_V_per_m2": -3.4, "asymmetry": 0.99, "isotope": "35Cl", "quadrupole_coupling_size_MHz": 6.71, "highest_NQR_line_MHz": 3.87}, "Cl3": {"Vzz_1e21_V_per_m2": 1.78, "asymmetry": 0.91, "Vzz_axis": "towards a neighbouring U", "isotope": "35Cl", "quadrupole_coupling_size_MHz": 3.52, "highest_NQR_line_MHz": 1.99}}}, "ground_state": {"method": "r²SCAN+U", "program": "dft", "energy_above_hull_meV_per_atom": 0, "magnetic_order": "ferromagnetic", "kind_of_order_is_decided_in_this_method": false}, "notes_on_the_results": {"notes": ["In 10²¹ V/m², Vzz comes out as +6.89 (asymmetry 0.18) at U. That isn't given as a value, since the f shell may be partly filled, and this calculation can't be relied on for which of its orbitals are filled.", "By Löwdin's projections, Cl1's p orbital along the axis of Vzz holds 1.83 electrons, and the two across it 1.76 each on average; Cl2's p orbital along the axis of Vzz holds 1.84 electrons, and the two across it 1.77 each on average; Cl3's p orbital along the axis of Vzz holds 1.75 electrons, and the two across it 1.81 each on average. These counts move charge from anions to cations, so they compare only between sites with like neighbours, and to about 0.03 electron. In our tests an imbalance of under 0.2 electron followed the gradient poorly.", "Where the asymmetry is near 1, Vzz's sign and axis say little.", "The remaining notes are on the crystal's structure and ground state.", "The magnetic order is undecided, since the lowest states are too close to rank with confidence. The spins lie 7.2 Å or more apart and hardly couple, so they would be paramagnetic at all but the lowest temperatures.", "The electrons with a U may settle in several states, and this is the lowest that a search found in this cell."]}, "run_times": {"this_property": ["r²SCAN+U single point with electric field gradients (18 atoms, 72 k-points, spin-polarised): 28 s on 16 vCPUs (AMD EPYC).", "r²SCAN+U single point (18 atoms, 72 k-points, spin-polarised): 88 s on 16 vCPUs (Intel Xeon).", "Together these used 31 vCPU-minutes."]}}